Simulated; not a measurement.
{"formula": "Ba5Ca4", "space_group": "I4/mmm", "property": "Bader charges", "method": {"name": "r²SCAN, with Bader's analysis of the density", "program": "our DFT code", "known_error": "In our tests on over 100 crystals, our DFT code's and VASP's mean charges of an element differed by 0.01 e in the median, and by about 0.3 e at most, in perchlorates, where our DFT code's match a calculation with all the electrons."}, "notes": ["Sites are numbered by element in the order of the structure's list, and are given only where an element's atoms differ by 0.05 e or more.", "A Bader charge is not an oxidation state: in a salt it's usually smaller, and in an alloy it also counts how the atoms share the space.", "Our own script averages the atoms' charges, and gives any maximum of the density on a bond between two like atoms of a non-metal or metalloid to those atoms."], "caution": "Some of these results are doubtful; see the notes after them.", "structure": {"cell": {"a": 13.184, "c": 5.769}, "sites": [["Ba", "2a", 0, 0, 0], ["Ba", "8h", 0.3312, 0.3312, 0], ["Ca", "8i", 0.3483, 0, 0]], "relaxed_in": "r²SCAN", "starting_structure": "a calculated one from the Alexandria database"}, "values": {"mean_charges_e": null}, "ground_state": {"method": "r²SCAN", "program": "our DFT code", "energy_above_hull_meV_per_atom": 27, "magnetic_order": "antiferromagnetic"}, "notes_on_the_results": {"notes": ["A run for this analysis departs from the ground state's: a moment differs by 0.29 μB. So one of the two isn't converged, or they are in different states. For that reason its figures, which follow, don't count as the crystal's values.", "Bader charges, in e, as each element's mean: Ba +0.40 and Ca −0.50.", "Where an element's atoms differ, their charges by site are: Ba1 +0.18, Ba2 +0.46 and Ca −0.63 to −0.38.", "The atoms' regions have mean volumes, in Å³, of: Ba 51.5 and Ca 61.0.", "The remaining notes are on the crystal's structure and ground state.", "Another structure of this formula, one from Alexandria in space group I4/mmm too but with its atoms arranged differently, lies 7 meV per atom below the crystal.", "DFT often gives a metal weak moments that the real one lacks, so this one's may not be real.", "In its magnetic order, a distortion strains the crystal by up to 0.3% and shifts atoms by up to 0.01 Å, which is averaged out in the structure that is given."]}, "run_times": {"this_property": ["Our DFT code, r²SCAN single point with Bader charges (18 atoms, 100 k-points, spin-polarised): 15 min on 16 vCPUs (AMD EPYC)."]}}